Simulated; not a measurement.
{"formula": "BaCaCoN2", "space_group": "C2/m", "property": "magnetic ground state among collinear orders", "method": {"name": "r²SCAN", "program": "dft", "known_error": "On insulators without a U in our tests, it told rightly whether a magnet has a net moment or is an antiferromagnet in 124 of 135, missed measured ordered moments by 0.4 μB on average, and gave an order to 9 of 22 that really have none. Its competing phases and elements may have used any of our builds. Put on one zero, their energies agreed within 0.13 meV per atom in nine of ten, but about one magnetic run in fifty ended in another state."}, "notes": ["The moments are spins alone, and a site's is that within a sphere whose radius is about 0.4 of its atom's shortest bond.", "A label such as N1 counts that element's sites, in the structure's order."], "caution": "Some of these results are doubtful; see the notes after them.", "values": {"magnetic_order": "antiferromagnetic", "kind_of_order_is_decided_in_this_method": true, "net_moment_μB_per_formula_unit": 0.0, "site_moments_μB": {"Co": [1.62, -1.62], "N1": [0.13, -0.13], "N2": [0.11, -0.11]}, "list_of_orders": [{"order": "the ground state's order (spins opposed in all of the Co–Co pairs at 2.38 Å, none at 4.91 Å, all at 5.18 Å, all at 5.61 Å and all at 7.06 Å)", "energy_meV_per_magnetic_atom": -68}, {"order": "spins opposed in all of the Co–Co pairs at 2.38 Å, none at 4.91 Å, none at 5.18 Å, none at 5.61 Å and all at 7.06 Å", "energy_meV_per_magnetic_atom": -65}, {"order": "spins opposed in all of the Co–Co pairs at 2.38 Å, none at 4.91 Å, all at 5.18 Å, none at 5.61 Å and none at 7.06 Å", "energy_meV_per_magnetic_atom": -64}, {"order": "spins opposed in all of the Co–Co pairs at 2.38 Å, none at 4.91 Å, none at 5.18 Å, all at 5.61 Å and none at 7.06 Å", "energy_meV_per_magnetic_atom": -64}, {"order": "parallel spins", "energy_meV_per_magnetic_atom": 0}]}, "structure": {"cell": {"a": 12.261, "b": 4.959, "c": 8.224, "beta": 130.26}, "sites": [["Ba", "4i", 0.0839, 0, 0.3607], ["Ca", "4i", 0.3094, 0, 0.1632], ["Co", "4i", 0.3733, 0, 0.8794], ["N", "4i", 0.1929, 0, 0.7877], ["N", "4i", 0.4878, 0, 0.8111]], "relaxed_in": "r²SCAN", "starting_structure": "a calculated one, made by putting other elements into a structure from the Materials Project or the Crystallography Open Database and relaxing it with the learned potential PET-OMat"}, "ground_state": {"method": "r²SCAN", "program": "dft", "energy_above_hull_meV_per_atom": 55}, "notes_on_the_results": {"notes": ["By their coarse meshes of k-points, the list's energies can be several meV off.", "Spins are opposed in all of the Co–Co pairs at 2.37 Å. The spins form alternating (100) layers, 2.4 Å apart.", "This is the lowest state found from 18 collinear starts. The list's distances and energies, per Co, are from rougher runs with fewer k-points, on the structure relaxed from parallel spins. With the two compared states relaxed and with the full k-points, this state lies 133 meV per Co below parallel spins. The list leaves out further states, from −63 up. In the list, the state at 0 is a metal.", "Without a U, the gap in r²SCAN of a compound with moments on an open d shell can be several times too narrow."]}}